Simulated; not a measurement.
{"series": "Permittivity and gap: rutile TiO₂, as a (hkl) film strained 25% of the way to the lattice of IrO₂", "what_changes": "the film's plane", "about": "These values are gathered from the members' own records, and the series may have further members that aren't given here. A pair of members is compared in the methods that have both. The methods disagree on it if two put it in opposite orders, each by more than any stated margin, and it's otherwise too close to tell if one is within that margin. Signs are counted likewise. A percentage is null where the mean size is within the margin. Agreement between methods doesn't show that they're right.", "quantities": [{"methods_and_checks": ["DFT in VASP at 0 K, in small ordered cells, from structures that the learned potential PET-MAD proposed. Each functional has its own relaxations. A ferroelectric cell's permittivity is that of one frozen domain. So a dopant or strain that makes it more polar can lower it here, and yet raise it at room temperature, by bringing the Curie point nearer. No such permittivity has a check against measurements. Of the checks against measurements that bear on such cells, r²SCAN+rVV10 passed 1 and missed 3, as the members' records say. Undoped rutile TiO₂ is much too soft here. Its permittivity in r²SCAN+rVV10 is about 270 along a and 440 along c, against a measured 90 and 167 at room temperature, and 115 and 251 at 4 K (Samara and Peercy). So it probably turns polar too readily with strain or dopants. In PBEsol even the stress-free crystal distorts, by its vibration at (½, ½, ¼), which the real one doesn't."], "members": [{"note": "Its own record lists a doubt.", "r²SCAN+rVV10": 2.8, "PBEsol": 1.2, "LDA": 3.6}, {"note": "By formal charges, its ions' shifts give a polarisation in µC/cm² of 0 in r²SCAN+rVV10, 18.6 in PBEsol and 0 in the LDA. Its own record lists a doubt.", "PBEsol": 4.3, "LDA": 3.4}, {"note": "Its own record lists a doubt.", "r²SCAN+rVV10": 2.7, "PBEsol": 1.0, "LDA": 3.5}, {"note": "By formal charges, its ions' shifts give a polarisation in µC/cm² of 0 in r²SCAN+rVV10, 18.1 in PBEsol and 0 in the LDA. Its own record lists a doubt.", "PBEsol": 4.0, "LDA": 3.5}, {"note": "Its own record lists a doubt.", "r²SCAN+rVV10": 3.1, "PBEsol": 2.3, "LDA": 3.3}]}, {"methods_and_checks": ["DFT in VASP at 0 K, in small ordered cells, from structures that the learned potential PET-MAD proposed. Each functional has its own relaxations. A ferroelectric cell's permittivity is that of one frozen domain. So a dopant or strain that makes it more polar can lower it here, and yet raise it at room temperature, by bringing the Curie point nearer. No such permittivity has a check against measurements. Of the checks against measurements that bear on such cells, r²SCAN+rVV10 passed 1 and missed 3, as the members' records say. Undoped rutile TiO₂ is much too soft here. Its permittivity in r²SCAN+rVV10 is about 270 along a and 440 along c, against a measured 90 and 167 at room temperature, and 115 and 251 at 4 K (Samara and Peercy). So it probably turns polar too readily with strain or dopants. In PBEsol even the stress-free crystal distorts, by its vibration at (½, ½, ¼), which the real one doesn't."], "members": [{"note": "Its own record lists a doubt.", "r²SCAN+rVV10": 3.8, "PBEsol": 2.0, "LDA": 4.8}, {"note": "By formal charges, its ions' shifts give a polarisation in µC/cm² of 0 in r²SCAN+rVV10, 18.6 in PBEsol and 0 in the LDA. Its own record lists a doubt.", "r²SCAN+rVV10": 0.1, "PBEsol": 4.3}, {"note": "Its own record lists a doubt.", "r²SCAN+rVV10": 3.3, "LDA": 4.4}, {"note": "By formal charges, its ions' shifts give a polarisation in µC/cm² of 0 in r²SCAN+rVV10, 18.1 in PBEsol and 0 in the LDA. Its own record lists a doubt.", "r²SCAN+rVV10": 0.2, "PBEsol": 4.1}, {"note": "Its own record lists a doubt.", "r²SCAN+rVV10": 3.4, "PBEsol": 2.6, "LDA": 3.6}]}, {"quantity": "the permittivity between fields of ±1 MV/cm normal to the film", "methods_and_checks": ["DFT in VASP at 0 K, in small ordered cells, from structures that the learned potential PET-MAD proposed. Each functional has its own relaxations. Of the checks against measurements that bear on such cells, r²SCAN+rVV10 passed none and missed 1, as the members' records say."], "members": [{"note": "Its own record lists a doubt.", "r²SCAN+rVV10": 278.0, "PBEsol": 377.0, "LDA": 243.0}, {"note": "Its own record lists a doubt.", "r²SCAN+rVV10": 268.0, "PBEsol": 336.0, "LDA": 219.0}, {"note": "Its own record lists a doubt.", "r²SCAN+rVV10": 268.0, "PBEsol": 355.0, "LDA": 234.0}, {"note": "Its own record lists a doubt.", "r²SCAN+rVV10": 234.0, "PBEsol": 285.0, "LDA": 201.0}, {"note": "Its own record lists a doubt.", "r²SCAN+rVV10": 266.0, "PBEsol": 342.0, "LDA": 230.0}]}, {"quantity": "the gap, in eV", "methods_and_checks": ["DFT in VASP at 0 K, in small ordered cells, from structures that the learned potential PET-MAD proposed. Each functional has its own relaxations, but for the hybrids and any G₀W₀, which are on the r²SCAN+rVV10 structures. Of the checks against measurements that bear on such cells, HSE06 passed 1 and missed none, as the members' records say."], "members": [{"note": "Its own record lists a doubt.", "r²SCAN+rVV10": 2.21, "PBEsol": 1.85, "LDA": 1.84, "HSE06": 3.41, "dielectric-dependent hybrid": 3.0, "G₀W₀": 3.57}, {"note": "Its own record lists a doubt.", "r²SCAN+rVV10": 2.17, "PBEsol": 1.93, "LDA": 1.8, "HSE06": 3.38, "dielectric-dependent hybrid": 2.95, "G₀W₀": 3.57}, {"note": "Its own record lists a doubt.", "r²SCAN+rVV10": 2.21, "PBEsol": 1.86, "LDA": 1.84, "HSE06": 3.41, "dielectric-dependent hybrid": 3.01}, {"note": "Its own record lists a doubt.", "r²SCAN+rVV10": 2.17, "PBEsol": 1.93, "LDA": 1.8, "HSE06": 3.38, "dielectric-dependent hybrid": 2.95}, {"note": "Its own record lists a doubt.", "r²SCAN+rVV10": 2.21, "PBEsol": 1.87, "LDA": 1.83, "HSE06": 3.41, "dielectric-dependent hybrid": 3.01}]}]}